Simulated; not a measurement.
{"formula": "PbSe0.622S0.378", "space_group": "Fm-3m", "property": "random alloy", "of": {"alloy": "PbSe1-xSx", "x": 0.378}, "method": {"name": "r²SCAN+rVV10 on a special quasirandom cell of 90 atoms, at 0 K and without the entropy of mixing; the gap is HSE06's without spin–orbit coupling, self-consistent on one k-point, plus what a dense mesh adds in the end members, and with degenerate band edges averaged", "program": "The DFT code, and icet 4.0 for the arrangement", "known_error": "In our tests on 56 compounds of Tl, Pb or Bi, HSE06 without spin–orbit coupling missed the measured gap by 0.5 eV on average, and was usually too wide; in 15 alloys, mostly of tetrahedral semiconductors, its bowing was 0.2 eV off on average."}, "notes": ["The distances are means over each shared site's 6 nearest atoms.", "The formation energy is relative to fcc Pb, trigonal Se and orthorhombic S₈.", "Our list of phases has no other structure of this formula, so none was compared."], "structure": {"cell": {"a": 6.067}, "sites": [["Pb", "4a", 0, 0, 0], [{"Se": 0.622, "S": 0.378}, "4b", 0.5, 0.5, 0.5]], "relaxed_in": "r²SCAN+rVV10", "starting_structure": "one between the relaxed PbSe and PbS, both begun in the structure of PbSe, which is a measured one from the Crystallography Open Database"}, "values": {"band_gap_eV": 0.76, "band_gap_with_spin_orbit_eV": null, "gap_type": "direct", "valence_top_at": "L", "conduction_bottom_at": "L", "bowing_at_this_x_eV": -0.01, "end_members_gaps_in_this_structure_eV": {"PbSe": 0.72, "PbS": 0.8}, "mixing_energy_meV_per_atom": 5.2, "interaction_parameter_eV_per_shared_site": 0.044, "formation_energy_eV_per_atom": -0.665, "density_g_per_cm3": 7.99, "volume_Å3_per_atom": 27.91, "volume_above_vegards_law_percent": 0.1, "mean_nearest_neighbour_distances_Å": {"Pb–Se": 3.06, "Pb–S": 3.0}}, "ground_state": {"method": "r²SCAN+rVV10", "program": "dft", "energy_above_hull_meV_per_atom": 5}, "notes_on_the_results": {"notes": ["The gap with spin–orbit coupling has no value, since the coupling may have inverted r²SCAN+rVV10's bands, whose gap is 0.58 eV without it. Taken as it stands, the coupling's change of −0.51 eV would give 0.25 eV.", "The structure is the supercell's average, in PbSe's symmetry, and the atoms lie up to 0.11 Å from its sites. A learned potential took the relaxation's first steps, and DFT finished it."]}, "run_times": {"this_property": ["r²SCAN+rVV10 single point, 6 runs (2 atoms): from 2 s (6×6×6 k-mesh) to 7 s (360 k-points) on 4 vCPUs, summing to 27 s.", "r²SCAN+rVV10 relaxation, 3 runs (2 atoms): from 7 s (7×7×7 k-mesh, 4 steps) to 11 s (7×7×7 k-mesh, 5 steps) on 4 vCPUs (Intel Xeon), summing to 26 s.", "r²SCAN+rVV10 relaxation (90 atoms, 2×2×2 k-mesh, 4 steps): 10 min on 16 vCPUs (AMD EPYC).", "r²SCAN+rVV10 single point with band energies, 6 runs (2 atoms): from 2 s (7×7×7 k-mesh, bands at 3 k-points) to 4 s (45 k-points, bands at 1 k-point) on 4 vCPUs, summing to 16 s.", "r²SCAN+rVV10 single point with band energies (90 atoms, 1 k-point, bands at 4 k-points): 5.6 min on 16 vCPUs (Intel Xeon).", "r²SCAN+rVV10+SOC single point with band energies, 3 runs (2 atoms): from 7 s (6×6×6 k-mesh, bands at 6 k-points) to 10 s (45 k-points, bands at 1 k-point) on 4 vCPUs, summing to 25 s.", "r²SCAN+rVV10+SOC single point with band energies (90 atoms, 1 k-point, bands at 1 k-point): 29 min on 32 vCPUs (AMD EPYC).", "The learned potential PET-MAD, first guess at the structure, which DFT may not use (2 atoms): 10 s on 4 vCPUs (AMD EPYC).", "The learned potential PET-MAD, relaxations of the shaken end members, with the choice of their supercell (90 atoms): 30 s on 4 vCPUs (Intel Xeon).", "HSE06 single point with band energies, 4 runs (2 atoms, bands at 1 k-point): from 5 s (6×6×6 k-mesh) to 23 s (45 k-points) on 16 vCPUs, summing to 42 s.", "icet and the learned potential PET-MAD, search for a special quasirandom structure, and its relaxation to start DFT from (90 atoms): 37 s on 4 vCPUs (AMD EPYC).", "HSE06 single point with unfolded bands (90 atoms, 1 k-point, bands at 1 k-point): 21 min on 32 vCPUs (Intel Xeon).", "Together these used 31 vCPU-hours.", "Of these, the runs added for a random alloy's supercell used 31 vCPU-hours.", "Its runs, timed or not, include those on its pure end members."]}}